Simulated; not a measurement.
{"formula": "ZnBe3O4", "space_group": "I-42m", "property": "band gap", "method": {"name": "HSE06, without phonons or spin–orbit coupling, but for the values that name the coupling", "program": "dft"}, "structure": {"cell": {"a": 4.021, "c": 7.839}, "sites": [["Zn", "2a", 0, 0, 0], ["Be", "2b", 0, 0, 0.5], ["Be", "4d", 0, 0.5, 0.25], ["O", "8i", 0.2209, 0.2209, 0.3631]], "relaxed_in": "r²SCAN", "starting_structure": "a calculated one from the Materials Project"}, "values": {"band_gap_eV": 6.37, "gap_type": "direct", "valence_top_at": "Γ", "conduction_bottom_at": "Γ", "least_direct_gap_eV": 6.37, "band_gap_with_spin_orbit_eV": 6.37}, "ground_state": {"method": "r²SCAN", "program": "dft", "energy_above_hull_meV_per_atom": 83, "band_gap_eV": 5.16, "magnetic_order": "none"}, "notes_on_the_results": {"notes": ["Spin–orbit coupling doesn't change the gap in r²SCAN on this structure, and so is taken not to change HSE06's."], "on_the_method": {"known_error": "In our tests on 19 crystals other than halides to which it gave over 6 eV, HSE06 missed the measured gap, mostly an edge of absorption, by 0.65 eV on average, and was usually too narrow."}}, "run_times": {"this_property": ["HSE06 single point with band energies (8 atoms, 75 k-points, bands at 2 k-points): 9 s on 16 vCPUs (AMD EPYC).", "r²SCAN+SOC single point with band energies (8 atoms, 128 k-points, with a search for the band edges over many further k-points): 10 s on 16 vCPUs (AMD EPYC).", "Together these used 5.1 vCPU-minutes.", "Of these, the runs added for a study of the band edges with spin–orbit coupling (methods run: r²SCAN+SOC) used 2.7 vCPU-minutes.", "A calculation may also rest on runs that weren't added for it."]}}